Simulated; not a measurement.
{"title": "On amorphous HfO₂ with 6.7 F per nm², one Hf atom takes 1 Cl in exchange for the surface's halide", "sort": "ligand exchange", "process": "A model of a step in thermal atomic layer etching. Materials and reagents are varied systematically, so this pair needn't be a known or workable etch.", "surface": "amorphous HfO₂ with 6.7 F per nm². The reacting atom is one of the top Hf atoms, chosen for its bonds to F. As prepared it has 5 F and 1 O as neighbours, of which 1 F is terminal. But the starting surface here is a rebuilt form that a search found, 0.21 eV below the prepared one in r²SCAN+rVV10, in which the Hf atom has 5 F and 1 O as neighbours. An O and an F beside that atom have traded sites.", "notation": "Each energy is that of its equation's right side less the left, so it's negative where energy is released. What isn't in square brackets is a gas.", "series": [{"series": "On fluorides and fluorinated surfaces, a metal atom takes 1 Cl in exchange for the surface's halide", "what_changes": "the surface", "here": "amorphous HfO₂ with 6.7 F per nm²"}, {"series": "On amorphous HfO₂ with 6.7 F per nm², one Hf atom takes 1 of an anionic ligand in exchange for the surface's halide", "what_changes": "the ligand", "here": "Cl"}, {"series": "On amorphous HfO₂ with 6.7 F per nm², one Hf atom takes one Cl after another", "what_changes": "their number", "here": 1}], "method": {"slab": "The slab was cut from a glass that the learned potential PET-MAD-S 1.6 quenched from the melt, and that r²SCAN+rVV10 relaxed to zero stress. Its lower part is held, and carries three split water molecules. That potential placed the water, and annealed the slab, and r²SCAN+rVV10 then chose among several forms. The top's F atoms took the places of the hydroxyls from four split water molecules. For this record DFT relaxed all but the 49 held atoms of the slab's 97 (Hf₂₈H₆O₅₅F₈), in a periodic cell of 11.05 by 10.82 Å at 92° (1.19 nm²) that is 32.5 Å high.", "dft": "Plane-wave PAW DFT in our DFT code, with a cutoff of 570 eV (around which the plane waves fade out), the Γ point alone, Gaussian smearing of 0.02 eV and a dipole correction. Each gas is one molecule in a box, at the same cutoff. Structures were converged on r²SCAN+rVV10's own forces, to 0.03 eV/Å unless a doubt says otherwise, by our optimiser, in which a learned potential only chooses the next point. Each energy is then a single point with a search for lower electronic states, magnetic ones included. The values in HSE06-D3(BJ), rev-vdW-DF2, RPBE and ωB97M-V are such single points on r²SCAN+rVV10's structures, and not those methods' own minima or saddles. RPBE has no dispersion term, so can put a state that dispersion binds, as it does a large adsorbed molecule, far too high.", "search": "Each changed surface was searched with the potential PET-MAD-S 1.6, learned from r²SCAN without spin, with D3(BJ) added, in 144 to 528 relaxations from random starts, short hot dynamics, ligands placed anew and hops of anions. Only forms in which every ligand is whole and bonded to the reacting atom, and no other metal atom has moved by over 1.6 Å, were counted. Those counts include a deeper search, from new starts and with more moves of anions, for the surface without its Hf atom and 4 F. The vacancy was also searched without the limit on moves, which gained 0.1 eV at most. More starts were then made from these states' forms and their relatives' (with other ligands, or more or fewer, on this slab or a like one), and most were first relaxed and ranked with a second learned potential. Such a start led DFT to the given form of [the starting surface] and [the surface with 1 Cl on its Hf atom and 1 F fewer]. This record's counts and times leave out that ranking, and the starts that weren't kept. Molecules' shapes and spins were searched with the learned potential OrbMol-v2. DFT relaxed the lowest one or few of each, and its own lowest is given. A lower form may exist."}, "known_errors": ["This sort missed our check against the temperatures at which chlorosilanes and TiCl₄ begin to etch fluoride powders, which tests only an order. Over 17 cases, the energy of an atom's whole removal from one flat face in r²SCAN+rVV10 put 28 of 38 like pairs (74%) in the measured order, where the mark was 75% and chance gives 50%. Those cases rest on seven slabs, and no other ligand or sort of surface was tested.", "A search with twice the effort and another seed led DFT to a form of one of the changed surfaces over 0.1 eV lower in 11 of 46 repeated cases (by up to 1.33 eV). Those repeats were made without any deeper search. On halides, slabs with 1.5 to 2.1 times the atoms changed 12 cases' energies by 0.076 eV on average (2.1% of their mean size), and by at most 0.22. VASP, on the same structures and where it found the same total moments, changed 26 cases' energies by 0.035 eV on average (1.3% of their mean size), and by at most 0.18. A finer k-mesh changed 24 cases' energies by 0.007 eV on average (0.2% of their mean size), and by at most 0.08.", "With two or more ligands on the atom, one search alone can miss a far lower form. ", "Molecules and crystals passed our check of the changes between like cases, against measured or tabulated enthalpies, which include the vibrations that these energies lack. r²SCAN+rVV10's mean errors, with their shares of the enthalpies' mean size, were 0.17 eV (5%) for 19 sublimations of halides, 0.10 eV (9%) for 13 gaseous dimers and adducts, 0.31 eV (33%) for 9 gas reactions that each exchange two to four F for Cl (half of it from InF₃ alone) and 0.33 eV (35%) for 4 reactions that form gaseous acetylacetonates. In the first two groups its values mostly lie above the enthalpies. On r²SCAN+rVV10's structures the four shares were 4, 8, 50 and 52% in HSE06-D3(BJ); 11, 10, 39 and 46% in rev-vdW-DF2; 43, 42, 41 and 53% in RPBE; 4, 5, 35 and 24% in ωB97M-V.", "Energies are electronic ones, extrapolated to no smearing, with no zero-point, thermal or entropy terms and no spin–orbit coupling. They hold for this slab and coverage, and the slab's size wasn't varied for this case.", "These are differences between minima. No barrier was calculated, nor any decomposition of the ligands, and each gas is the one written molecule, though some would condense or form larger ones."], "doubts": ["This is one patch of 1.2 nm² of one glass, whose sites differ from each other and from other patches'."], "values": [{"quantity": "energy to take up the last ligand from its acid", "definition": "[the starting surface] + HCl → [the surface with 1 Cl on its Hf atom and 1 F fewer] + HF", "eV": {"r²SCAN+rVV10": 0.2, "HSE06-D3(BJ)": 0.03, "rev-vdW-DF2": 0.18, "RPBE": 0.27, "ωB97M-V": 0.18}, "agreement": "The 4 methods with dispersion agree on the sign, and span 0.17 eV, or 85% of r²SCAN+rVV10's value. RPBE, without dispersion, has the same sign as r²SCAN+rVV10."}, {"quantity": "energy for the atom to leave with its ligands", "definition": "[the surface with 1 Cl on its Hf atom and 1 F fewer] → [the surface without its Hf atom and 4 F] + HfF₃Cl", "eV": {"r²SCAN+rVV10": 4.51, "HSE06-D3(BJ)": 4.35, "rev-vdW-DF2": 3.66, "RPBE": 1.91, "ωB97M-V": 4.66}, "agreement": "The 4 methods with dispersion agree on the sign, and span 1.00 eV, or 22% of r²SCAN+rVV10's value. RPBE, without dispersion, has the same sign as r²SCAN+rVV10."}, {"quantity": "energy for the atom to leave as its plain halide", "definition": "[the starting surface] → [the surface without its Hf atom and 4 F] + HfF₄", "eV": {"r²SCAN+rVV10": 4.53, "HSE06-D3(BJ)": 4.27, "rev-vdW-DF2": 3.63, "RPBE": 1.97, "ωB97M-V": 4.66}, "agreement": "The 4 methods with dispersion agree on the sign, and span 1.03 eV, or 23% of r²SCAN+rVV10's value. RPBE, without dispersion, has the same sign as r²SCAN+rVV10."}, {"quantity": "energy of the whole removal from this site", "definition": "[the starting surface] + HCl → [the surface without its Hf atom and 4 F] + HfF₃Cl + HF", "eV": {"r²SCAN+rVV10": 4.71, "HSE06-D3(BJ)": 4.39, "rev-vdW-DF2": 3.84, "RPBE": 2.18, "ωB97M-V": 4.84}, "agreement": "The 4 methods with dispersion agree on the sign, and span 1.00 eV, or 21% of r²SCAN+rVV10's value. RPBE, without dispersion, has the same sign as r²SCAN+rVV10."}, {"quantity": "energy to take up the last ligand from another reagent", "definition": "[the starting surface] + SiCl₄ → [the surface with 1 Cl on its Hf atom and 1 F fewer] + SiFCl₃", "eV": {"r²SCAN+rVV10": -0.34, "HSE06-D3(BJ)": -0.4, "rev-vdW-DF2": -0.3, "RPBE": -0.19, "ωB97M-V": -0.34}, "agreement": "The 4 methods with dispersion agree on the sign, and span 0.10 eV, or 29% of r²SCAN+rVV10's value. RPBE, without dispersion, has the same sign as r²SCAN+rVV10."}, {"quantity": "energy of the whole removal from this site by that reagent", "definition": "[the starting surface] + SiCl₄ → [the surface without its Hf atom and 4 F] + HfF₃Cl + SiFCl₃", "eV": {"r²SCAN+rVV10": 4.16, "HSE06-D3(BJ)": 3.95, "rev-vdW-DF2": 3.36, "RPBE": 1.72, "ωB97M-V": 4.32}, "agreement": "The 4 methods with dispersion agree on the sign, and span 0.96 eV, or 23% of r²SCAN+rVV10's value. RPBE, without dispersion, has the same sign as r²SCAN+rVV10."}], "notes": ["Around the vacancy, 1 of the surface's own O has changed site. That state's energy includes this, on which the methods can differ much."], "states": {"about": "All of these are r²SCAN+rVV10's, unless a key names another method. An atom's number is its place in the cell, and a bonded neighbour is any atom within about 1.3 times the sum of the covalent radii. A slab's gap and edges are those of the whole thin slab at its k-points, surface states and underside included, so they aren't the material's own. Where a molecule has no bound empty level, its LUMO is a state of its box. The dipole is the whole cell's, and is positive where its positive end is on top. Numbers differ from state to state. Positions are those of the reacting atom, its ligands and their bonded neighbours, or of the atoms around a vacancy, with the vacuum along +z.", "each": [{"state": "the starting surface", "formula": "Hf₂₈H₆O₅₅F₈", "other_starts_relaxed_by_dft_lie_higher_by_eV": [0.21], "bonded_neighbours_Å": {"Hf55": "F97 1.88, F72 2.07, F94 2.12, F96 2.16, F95 2.20, O81 1.94"}, "bonds_that_tie_it_to_the_surface_Å": {"Hf55": [1.94, 2.07, 2.12, 2.16, 2.2]}, "bader_charges_e": {"Hf55": 2.83}, "gap_eV": {"r²SCAN+rVV10": 4.42, "HSE06-D3(BJ)": 5.53}, "band_edges_from_the_vacuum_eV": {"r²SCAN+rVV10": {"highest_filled": -7.47, "lowest_empty": -3.05}, "HSE06-D3(BJ)": {"highest_filled": -8.19, "lowest_empty": -2.66}}, "dipole_e_Å": -0.63, "positions_Å": "Hf55 4.42 5.08 17.03; F72 5.22 3.18 17.17; O81 6.02 6.02 16.47; F94 3.00 6.65 17.15; F95 2.74 3.65 16.98; F96 3.51 5.46 15.11; F97 4.49 5.29 18.90"}, {"state": "the surface with 1 Cl on its Hf atom and 1 F fewer", "formula": "Hf₂₈H₆O₅₅ClF₇", "other_starts_relaxed_by_dft_lie_higher_by_eV": [0.23, 0.26, 0.31, 0.31], "bonded_neighbours_Å": {"Hf55": "F96 1.88, F72 2.03, F94 2.12, F95 2.13, O81 1.91, Cl97 2.84"}, "bonds_that_tie_it_to_the_surface_Å": {"Hf55": [1.91, 2.03, 2.12, 2.13]}, "ligands'_bonds_to_metal_atoms_Å": ["Cl: Cl97–Hf55 2.84, Cl97–Hf74 3.00, Cl97–Hf79 2.57"], "rise_from_its_starting_place_Å": 0.04, "bader_charges_e": {"Hf55": 2.79, "Cl97": -0.7}, "gap_eV": {"r²SCAN+rVV10": 4.46, "HSE06-D3(BJ)": 5.57}, "band_edges_from_the_vacuum_eV": {"r²SCAN+rVV10": {"highest_filled": -7.51, "lowest_empty": -3.05}, "HSE06-D3(BJ)": {"highest_filled": -8.23, "lowest_empty": -2.65}}, "dipole_e_Å": -0.62, "positions_Å": "Hf55 4.55 5.22 17.07; F72 5.44 3.40 16.94; Hf74 4.74 1.54 15.94; Hf79 1.83 3.19 15.07; O81 6.08 6.22 16.53; F94 3.01 6.68 17.19; F95 3.56 5.44 15.20; F96 4.63 5.36 18.95; Cl97 2.71 3.11 17.48"}, {"state": "HCl", "formula": "HCl", "bonded_neighbours_Å": {"H1": "Cl2 1.28"}, "bader_charges_e": {"H1": 0.29, "Cl2": -0.29}}, {"state": "HF", "formula": "HF", "bonded_neighbours_Å": {"H1": "F2 0.92"}, "bader_charges_e": {"H1": 0.72, "F2": -0.72}}, {"state": "the surface without its Hf atom and 4 F", "formula": "Hf₂₇H₆O₅₅F₄", "other_starts_relaxed_by_dft_lie_higher_by_eV": [0.21, 0.35, 0.42], "bonded_neighbours_Å": {"F92": "Hf82 1.91", "Hf82": "F92 1.91, O81 1.96, O67 1.99, O76 2.11, O54 2.18", "Hf77": "O23 2.00, O51 2.01, O73 2.07, O76 2.15, O53 2.24, O64 2.26", "Hf72": "O23 1.98, O57 1.99, O51 2.07, O65 2.08, F80 2.23, F75 2.34", "Hf70": "F69 1.89, O55 2.01, O78 2.05, O60 2.07, O66 2.11", "Hf24": "O44 2.00, O64 2.01, O25 2.02, O51 2.08, O10 2.11, O79 2.23", "O79": "Hf48 1.99, Hf38 2.20, Hf24 2.23", "Hf38": "O34 1.99, O29 2.05, O10 2.09, O55 2.13, O79 2.20, O83 2.29, O44 2.34"}, "gap_eV": {"r²SCAN+rVV10": 4.35, "HSE06-D3(BJ)": 5.45}, "dipole_e_Å": -0.44, "positions_Å": "Hf24 4.00 3.95 12.77; Hf38 6.21 5.76 11.69; Hf70 7.59 6.55 15.21; Hf72 4.60 1.57 15.97; Hf77 2.01 3.12 15.26; O79 4.14 6.14 12.36; Hf82 1.89 7.03 15.51; F92 3.17 6.84 16.91"}, {"state": "HfF₃Cl", "formula": "HfClF₃", "bonded_neighbours_Å": {"Hf1": "F3 1.88, F4 1.88, F2 1.88, Cl5 2.32"}, "bader_charges_e": {"Hf1": 2.69, "F2": -0.69, "F3": -0.69, "F4": -0.69, "Cl5": -0.63}, "homo_lumo_gap_eV": {"r²SCAN+rVV10": 7.18, "HSE06-D3(BJ)": 8.22}, "positions_Å": "Hf1 7.40 7.93 7.47; F2 7.18 8.09 9.33; F3 6.35 6.49 6.87; F4 6.77 9.51 6.66; Cl5 9.63 7.58 6.95"}, {"state": "HfF₄", "formula": "HfF₄", "bonded_neighbours_Å": {"Hf1": "F5 1.89, F2 1.89, F4 1.89, F3 1.89"}, "bader_charges_e": {"Hf1": 2.78, "F5": -0.69}}, {"state": "SiCl₄", "formula": "SiCl₄", "bonded_neighbours_Å": {"Si1": "Cl3 2.02, Cl2 2.02, Cl5 2.02, Cl4 2.02"}, "bader_charges_e": {"Si1": 3.03, "Cl5": -0.76}}, {"state": "SiFCl₃", "formula": "SiCl₃F", "bonded_neighbours_Å": {"Si1": "F2 1.57, Cl3 2.01, Cl4 2.01, Cl5 2.01"}, "bader_charges_e": {"Si1": 3.14, "F2": -0.86, "Cl5": -0.76}}]}, "run_times": ["r²SCAN+rVV10 relaxation in our DFT code, with the learned potential PET-MAD choosing the steps, 17 runs (92 to 97 atoms): 44 to 169 s each on 16 vCPUs (AMD EPYC, AMD EPYC 9755, Intel Xeon).", "r²SCAN+rVV10 single point in our DFT code, with a search for lower electronic states, 17 runs (92 to 97 atoms): 86 to 315 s each on 16 vCPUs (AMD EPYC, AMD EPYC 9755).", "search for low forms with the learned potential PET-MAD and D3(BJ), 4 runs (92 to 97 atoms): 934 to 3,118 s each on 16 vCPUs (AMD EPYC, Intel Xeon).", "search for low forms with the learned potential PET-MAD and D3(BJ), 2 runs (92 to 97 atoms): 1,340 to 1,864 s each on 32 vCPUs (AMD EPYC, Intel Xeon).", "rev-vdW-DF2 single point in our DFT code, with a search for lower electronic states, 4 runs (92 to 97 atoms): 72 to 135 s each on 16 vCPUs (AMD EPYC, AMD EPYC 9755, Intel Xeon 6975P-C).", "RPBE single point in our DFT code, with a search for lower electronic states, 4 runs (92 to 97 atoms): 41 to 113 s each on 16 vCPUs (AMD EPYC, AMD EPYC 9755, Intel Xeon 6975P-C).", "HSE06-D3(BJ) single point in our DFT code, with a search for lower electronic states, 2 runs (97 atoms): 20 s each on one H100.", "ωB97M-V single point in our DFT code, with a search for lower electronic states, 2 runs (97 atoms): 52 to 56 s each on one H100.", "search for a molecule's low forms with the learned potential OrbMol-v2, 6 runs (2 to 5 atoms): 9 to 18 s each on 8 vCPUs (AMD EPYC, Intel Xeon).", "r²SCAN+rVV10 relaxation of a molecule in our DFT code, with the learned potential OrbMol-v2 choosing the steps, 6 runs (2 to 5 atoms): 12 to 26 s each on 16 vCPUs (AMD EPYC).", "r²SCAN+rVV10 single point of a molecule in our DFT code, with a search for lower electronic states, 6 runs (2 to 5 atoms): 31 to 66 s each on 8 vCPUs (AMD EPYC).", "rev-vdW-DF2 single point of a molecule in our DFT code, with a search for lower electronic states, 6 runs (2 to 5 atoms): 18 to 26 s each on 8 vCPUs (AMD EPYC).", "RPBE single point of a molecule in our DFT code, with a search for lower electronic states, 6 runs (2 to 5 atoms): 9 to 14 s each on 8 vCPUs (AMD EPYC).", "HSE06-D3(BJ) single point of a molecule in our DFT code, with a search for lower electronic states, 4 runs (2 to 5 atoms): 17 to 28 s each on 8 vCPUs (AMD EPYC).", "ωB97M-V single point of a molecule in our DFT code, with a search for lower electronic states, 4 runs (2 to 5 atoms): 60 to 99 s each on 8 vCPUs (AMD EPYC).", "HSE06-D3(BJ) single point in our DFT code, with a search for lower electronic states (92 atoms): 20 s on one H200.", "ωB97M-V single point in our DFT code, with a search for lower electronic states (92 atoms): 46 s on one H200.", "HSE06-D3(BJ) single point of a molecule in our DFT code, with a search for lower electronic states, 2 runs (5 atoms): 11 to 14 s each on one H200.", "ωB97M-V single point of a molecule in our DFT code, with a search for lower electronic states, 2 runs (5 atoms): 16 to 17 s each on one H100.", "HSE06-D3(BJ) single point in our DFT code, with a search for lower electronic states (92 atoms): 822 s on 16 vCPUs (AMD EPYC 9755).", "ωB97M-V single point in our DFT code, with a search for lower electronic states (92 atoms): 2,588 s on 16 vCPUs (AMD EPYC)."]}